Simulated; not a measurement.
{"formula": "Y2MnSe4", "space_group": "Fd-3m", "property": "electronic permittivity and Born charges", "method": {"name": "HSE06 perturbation theory, with the ions held, on the structure from r²SCAN+rVV10, in its magnetic order and averaged over that order's domains", "program": "dft", "known_error": "In our tests of HSE06 on 15 magnetic insulators, beside four in which it gave no value or didn't finish, the electronic permittivity was typically 6% from the measured one, and no crystal's mean error was much over 10%, except in two compounds of Eu, whose values were 20 and 51% too high."}, "notes": ["The indices and the reflectance, at normal incidence, hold well below the gap and above the vibrations, and the polarisability is by Clausius and Mossotti's relation.", "Tensors have x along a and y in the plane of a and b, and a Born tensor is that of the atom at its site's listed position, with a row for each direction of the field.", "The structure's stability wasn't tested in HSE06.", "The remaining notes are on the crystal's structure and ground state.", "Without a U, the gap in r²SCAN+rVV10 of a compound with moments on an open d shell can be several times too narrow.", "r²SCAN+rVV10 can choose the wrong magnetic order, or give one to a crystal that really has none."], "caution": "Some of these results are doubtful; see the notes after them.", "values": {"electronic_permittivity": 5.9, "refractive_index": 2.43, "principal_refractive_indices": [2.428, 2.428, 2.428], "birefringence": 0.0, "reflectance_below_the_gap": 0.174, "electronic_polarisability_Å3_per_formula_unit": 28.4, "electronic_permittivity_tensor": [[5.9, 0, 0], [0, 5.9, 0], [0, 0, 5.9]], "born_charges_e": [{"site": "Y", "mean": 3.57, "tensor": [[3.57, 0.42, 0.42], [0.42, 3.57, 0.42], [0.42, 0.42, 3.57]]}, {"site": "Mn", "mean": 2.48}, {"site": "Se", "mean": -2.41, "tensor": [[-2.41, -0.24, -0.24], [-0.24, -2.41, -0.24], [-0.24, -0.24, -2.41]]}]}, "structure": {"origin_choice": 2, "cell": {"a": 11.53}, "sites": [["Y", "16c", 0, 0, 0], ["Mn", "8b", 0.375, 0.375, 0.375], ["Se", "32e", 0.247, 0.247, 0.247]], "relaxed_in": "r²SCAN+rVV10", "starting_structure": "a calculated one, made by putting other elements into a structure from the Materials Project or the Crystallography Open Database and relaxing it with the learned potential PET-OMat"}, "ground_state": {"method": "r²SCAN+rVV10", "program": "dft", "energy_above_hull_meV_per_atom": 20, "magnetic_order": "antiferromagnetic"}, "notes_on_the_results": {"notes": ["Those differ slightly, which adds to the error of any difference between the runs, and can by itself fail a check.", "The field's first k-mesh was too coarse, so HSE06's response is from a finer one."]}, "run_times": {"this_property": ["HSE06 single point (28 atoms, 8 k-points, spin-polarised): 1.7 min on 16 vCPUs (AMD EPYC).", "HSE06 DFPT permittivity and Born charges with their ground state (28 atoms, 8 k-points, spin-polarised): 62 min on 32 vCPUs (AMD EPYC).", "PBEsol+U single point (28 atoms, 18 k-points, spin-polarised): 24 s on 4 vCPUs (AMD EPYC).", "PBEsol+U single point (28 atoms, 64 k-points, spin-polarised): 33 s on 16 vCPUs (AMD EPYC).", "PBEsol+U single point with band energies, 2 runs (28 atoms, 64 k-points, spin-polarised): 29 s (bands at 5 k-points) and 52 s (bands at 44 k-points) on 16 vCPUs (AMD EPYC).", "HSE06 DFPT permittivity and Born charges with their ground state (28 atoms, 32 k-points, further k-points of its own for the field's response, spin-polarised): 94 min on 32 vCPUs (AMD EPYC).", "Together these used 84 vCPU-hours."]}}